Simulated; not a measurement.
{"formula": "Sr2AgSbO6", "space_group": "P2_1/c", "property": "Seebeck coefficient against doping and temperature", "of": {"carriers": "electrons"}, "method": {"name": "Boltzmann equation at a constant relaxation time, on HSE06's bands with spin–orbit coupling, as our own script fitted them to its levels and r²SCAN's", "program": "The DFT code and BoltzTraP2 26.3.1", "known_error": "In our only tests with gaps over 1 eV in r²SCAN, on three oxides and TiCoSb, whose gaps reach 2.2 eV, it fell short of all 14 measured coefficients, typically by a third."}, "notes": ["BoltzTraP2 interpolated the bands from 270 k-points that symmetry leaves distinct, and misses further points near the edges by about 2 meV.", "Each mass is that of one parabolic band with as many electrons and the same conductivity or Seebeck coefficient.", "While one sign of carrier conducts, the coefficient depends on how the relaxation time changes with energy, and not on its length. The second set of values has scattering in proportion to the density of states, which in doped crystals missed measurements by more, nearly always falling short, and sometimes had the wrong sign.", "Doping only moves the Fermi level in the static crystal's bands, which is crude at 10²¹ per cm³. Phonon drag and polarons are left out, and whether the crystal can be so doped or so heated isn't calculated.", "The remaining notes are on the crystal's structure and ground state.", "In our tests on oxides and fluorides of Cu or Ag that is beyond divalent, the gap in r²SCAN was typically 45 to 65% narrower than HSE06's, which may itself be too wide."], "caution": "Some of these results are doubtful; see the notes after them.", "structure": {"cell": {"a": 5.26, "b": 5.475, "c": 10.874, "beta": 115.37}, "sites": [["Ag", "2a", 0, 0, 0], ["Sr", "4e", 0.2836, 0.0154, 0.7586], ["Sb", "2d", 0.5, 0, 0.5], ["O", "4e", 0.2238, 0.0053, 0.3114], ["O", "4e", 0.2971, 0.7414, 0.0672], ["O", "4e", 0.3227, 0.2351, 0.067]], "relaxed_in": "r²SCAN", "starting_structure": "a calculated one from the Alexandria database"}, "values": {"net_doping_per_cm3": [1e+18, 1e+19, 1e+20, 1e+21], "seebeck_coefficient_microvolt_per_K": {"300 K": [-763, -564, -366, -164], "600 K": [-800, -602, -403, -201], "900 K": [-819, -620, -421, -219]}, "seebeck_coefficient_with_scattering_by_density_of_states_microvolt_per_K": {"300 K": [-790, -592, -394, -199], "600 K": [-836, -638, -439, -237], "900 K": [-850, -652, -453, -250]}, "seebeck_coefficient_by_axis_microvolt_per_K": {"best conducting": {"300 K": [-764, -566, -367, -165], "600 K": [-800, -602, -403, -200], "900 K": [-817, -618, -419, -217]}, "second": {"300 K": [-735, -537, -339, -142], "600 K": [-813, -615, -418, -227], "900 K": [-873, -674, -476, -283]}, "third": {"300 K": [-722, -524, -325, -125], "600 K": [-780, -582, -382, -177], "900 K": [-788, -590, -390, -181]}}, "conductivity_over_relaxation_time_1e18_per_ohm_m_s": {"300 K": [0.0098, 0.098, 0.98, 9.4], "600 K": [0.009, 0.09, 0.89, 8.7], "900 K": [0.0084, 0.084, 0.84, 8.3]}, "conductivity_over_relaxation_time_by_axis_1e18_per_ohm_m_s": {"best conducting": {"300 K": [0.028, 0.28, 2.8, 27], "600 K": [0.026, 0.26, 2.6, 25], "900 K": [0.024, 0.24, 2.4, 24]}, "second": {"300 K": [0.0011, 0.011, 0.1, 0.89], "600 K": [0.00088, 0.0088, 0.087, 0.85], "900 K": [0.00097, 0.0097, 0.097, 1.0]}, "third": {"300 K": [0.00026, 0.0026, 0.025, 0.2], "600 K": [0.00019, 0.0019, 0.018, 0.16], "900 K": [0.00016, 0.0016, 0.016, 0.14]}}, "fermi_level_above_the_conduction_band_bottom_eV": {"300 K": [-0.18, -0.12, -0.06, 0.01], "600 K": [-0.39, -0.27, -0.15, -0.02], "900 K": [-0.62, -0.44, -0.26, -0.06]}, "conductivity_mass_in_electron_masses": {"300 K": [2.9, 2.9, 2.9, 3.0], "600 K": [3.1, 3.1, 3.2, 3.2], "900 K": [3.3, 3.3, 3.3, 3.4]}, "seebeck_mass_in_electron_masses": {"300 K": [8.0, 8.0, 7.9, 7.0], "600 K": [5.4, 5.4, 5.3, 4.9], "900 K": [4.1, 4.1, 4.1, 3.8]}, "highest_power_factor_over_relaxation_time_1e10_W_per_m_K2_s": {"300 K": 26, "600 K": 35, "900 K": 40}, "doping_at_that_power_factor_per_cm3": {"300 K": 8e+20, "600 K": 1e+21, "900 K": 1e+21}, "seebeck_coefficient_at_that_power_factor_microvolt_per_K": {"300 K": -184, "600 K": -201, "900 K": -219}, "gap_of_these_bands_eV": 2.5}, "ground_state": {"method": "r²SCAN", "program": "dft", "energy_above_hull_meV_per_atom": 46, "magnetic_order": "none"}, "notes_on_the_results": {"notes": ["The bands are r²SCAN's, corrected by a fit to HSE06's own levels at 50 k-points. Near the edges the fit misses a point that is left out of it by about 17 meV, on average.", "The bands have a gap of 2.50 eV, against a gap of 1.45 eV in r²SCAN with spin–orbit coupling.", "Within 0.3 eV of their bottom, the conduction bands have minima at the zone-boundary point k = (0, 0.5, 0) (one valley, shared by 2 bands). Here k is in the reciprocal axes of the conventional cell. Near the valence band's top the fit misses one of HSE06's own levels by 63 meV. Valleys with a barrier of under 15 meV between them count as one.", "The values without an axis are for grains of all orientations side by side. In so low a symmetry the axes are the conductivity's principal ones, which are found anew at each doping and temperature. It can conduct under 5% as well along the second and along the third as it does at best, so the coefficient there is of little use.", "The highest power factor is sought among the dopings of 10¹⁷ to 10²¹ per cm³ that give the coefficient the carriers' own sign, and leave the Fermi level within 0.5 eV of the gap. At 600 and 900 K it is still rising at one of those limits."]}, "run_times": {"this_property": ["r²SCAN+SOC single point with band energies, 6 runs (20 atoms, 36 k-points): from 13 s (bands at 8 k-points) to 84 s (bands at 81 k-points) on 16 vCPUs, summing to 5.0 min.", "Gaussian-process model of a hybrid's correction to the bands, 4 runs: 1 to 3 s each on 4 vCPUs, summing to 9 s.", "HSE06+SOC single point with band energies, 6 runs (20 atoms, 18 k-points, light settings): from 2.0 min (bands at 6 k-points) to 3.6 min (bands at 9 k-points) on 32 vCPUs (Intel Xeon), summing to 16 min.", "BoltzTraP2, band interpolation and Boltzmann transport (20 atoms, 21 bands, 270 irreducible k-points): 8 s on 4 vCPUs (AMD EPYC).", "BoltzTraP2, band interpolation and search for valleys (20 atoms, 21 bands, 270 irreducible k-points): 4 s on 4 vCPUs (AMD EPYC).", "Together these used 10 vCPU-hours."]}}